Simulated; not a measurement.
{"property": "core-level binding energies and their shifts (XPS)", "surface": "bare W(110)", "species": "What this step leaves on the surface.", "step": "Further dissociation, on bare W(110): first MoCl₅ dissociates at its bond to Cl; and in this step the fragment gives Cl to the face", "equation": "MoCl₄* → MoCl₃* + Cl*", "notation": "A star marks what is bound to the surface.", "molecules": ["MoCl₅, molybdenum pentachloride"], "structure_from": "r²SCAN+rVV10 in our DFT code relaxed it, after a search with a learned potential. In that functional the step's energy is -0.15 eV, where a negative one is downhill. That doesn't show that the step occurs, and the product may have lower forms.", "series": ["Core levels after a step on several surfaces: first MoCl₅ dissociates at its bond to Cl; and in this step the fragment gives Cl to the face, changing the surface", "Core levels after a step on bare W(110): first MCl₅ dissociates at its bond to Cl; and in this step the fragment gives Cl to the face, changing the central atom M", "Core levels after a step on bare W(110): first a precursor of Mo dissociates at its bond to Cl; and in this step the fragment gives Cl to the face, changing the rest of the precursor", "Core levels after a step on bare W(110): MoCl₅ loses one Cl after another, the first as it arrives from the gas, changing the number of ligands already lost"], "slab": "The slab was cut from the bulk crystal, with 4 atomic layers. The lowest 2 are held at the bulk's places. Here its cell has 64 W, Mo and 5 Cl in all, on 1.13 nm², which makes 0.88 of the added species per nm².", "definition": "A binding energy is the energy that takes one electron out of that atom's core shell, with the other electrons relaxed and the nuclei held, as in the main line of an X-ray photoelectron spectrum (XPS). It counts from the Fermi level. For a shift from a gas, the clean face's work function is added. A shift is this line less the other, so that a positive one is a higher binding energy. Its initial-state part is the change in the depth of the shell's Kohn–Sham level without a hole, and its final-state part is the rest, which is negative where the hole is better screened. Satellites, multiplets and vibrations are left out.", "method": "Plane-wave PAW DFT in VASP 6.6.1, in r²SCAN, RPBE and PBEsol, all on that one structure, with a cutoff of 450 eV, real-space projectors, Gaussian smearing of 0.15 eV, a Γ-centred 3×3 mesh, and the Coulomb kernel cut off across the vacuum. The PAW files are W_sv_GW, Mo_sv and Cl_GW. Each energy is the difference of two self-consistent total energies, with and without the hole (ΔSCF). The hole is spherical and has no spin, and the rest of the core is frozen. The runs have no spin. The electron goes to the Fermi level. Our own classical correction, for a charge and its mirror image with the calculated dipole, takes out the repulsion of the hole's periodic images. Charges are Bader's, from critic2, and count the hole's own. They're only a rough guide to a shift, since a hole makes its atom's basin swell, and the border between two atoms of one element moves easily. So a species' gain of Bader electrons overstates what the hole draws from the slab, most of all where its atom is bonded to the surface. A bond here is a distance within about 0.4 Å of the sum of two covalent radii.", "scale": "The calculation gives only differences, so each functional is made to match one measured line of each element, which no shift depends on: Mo 3d5/2 at 227.9 eV from the Fermi level in molybdenum (as given by the X-Ray Data Booklet); Cl 2p3/2 at 207.39 eV in HCl gas (as given by Beach, 1985); W 4f7/2 at 31.4 eV from the Fermi level in tungsten (as given by the X-Ray Data Booklet).", "known_errors": "Our lab check was on faces of metals, clean and with atoms or small molecules. r²SCAN missed 19 measured shifts of the substrate's own top atoms by 0.07 eV on average, or 20% of their mean size (RPBE by 0.06 eV and PBEsol by 0.06 eV), and by 0.1 at most, and had the right sign in 15 of the 15 of 0.2 eV or more. It missed 34 binding energies by 0.20 eV on average, or 0.05% (RPBE by 0.26 eV and PBEsol by 0.27 eV), and by 0.7 at most. In a change of those from one species or surface to another it missed by 0.29 eV, or 23% of the changes' mean size. That met our own marks. It had no case like this one, with such a species on this sort of substrate, so these values' errors may be larger. A transition metal's own line in a compound is less sure: r²SCAN missed 6 measured shifts of Ti, Cr, Fe and Co between gases by 0.45 eV on average, or 18% (HSE06 by 0.30 eV). The scale of Mo is set in a metallic crystal, and carries over to other materials less well. On such scales r²SCAN's binding energies of gases were off from measurements by -0.1 to +0.1 eV for Sn, -1.2 to -0.3 eV for Ti, -1.1 to -0.3 eV for Cr, +0.3 to +0.4 eV for Fe and +0.2 to +0.9 eV for Co (at most 0.3%), and no other element was tested. A distance between such a line and another element's has that error too, and shifts between like compounds should be surer. On the molecules by which we chose the PAW files, r²SCAN's shifts differed on average from those of all-electron PySCF, whose whole core relaxes, by 0.17 eV for Mo (3%; 4 molecules; 0.04 eV in the final-state part alone), 0.09 eV for Cl (3%; 7 molecules; 0.03 eV in the final-state part alone) and 0.07 eV for W (1%; 4 molecules; 0.03 eV in the final-state part alone). In tests on Al, Cu or Ru, a line moved by 0.02 eV on average and 0.07 at most with the holes twice as far apart, at the same coverage (6 holes, in PBEsol); by 0.01 eV on average and 0.02 at most with a finer k-mesh (6 holes, in PBEsol); by 0.04 eV on average and 0.14 at most with a cutoff of 600 eV and exact projectors (6 holes, in r²SCAN). At the top of a tall species the holes' distance moved one by 0.11 eV. No thicker slab of a metal was tested. No shift of a surface species from a free molecule was checked against measurements, and such a one also has the error of the face's vacuum level. The lines are for this coverage, and include the field of the species in the other cells. In three PBEsol tests outside metals, a quarter of the coverage moved a line by 0.14 to 0.37 eV, or 14 to 27% of the species' change to the vacuum level. A line also depends on its structure: bonds 0.02 Å shorter moved one molecule's Hf 4f by 0.22 eV.", "substrate": {"about": "Its own lines are of a hole in a supercell of 64 atoms of the bulk crystal, at the slab's calculated lattice. The scales' crystals have lattices of their own, so even a pure metal's line can differ a little from the one that sets its scale.", "binding_energy_eV": {"W 4f7/2": {"r²SCAN": 31.39, "RPBE": 31.39, "PBEsol": 31.39}}, "clean_face's_work_function_eV": {"r²SCAN": 4.92, "RPBE": 4.68, "PBEsol": 4.92}, "work_function_with_the_species_in_r²SCAN_eV": 4.36}, "lines": [{"line": "Mo 3d5/2", "atom": "Mo1", "which_is": "Mo in Cl3Mo, bonded to 3 Cl, and to 4 W of the surface", "atoms_like_it_with_itself": 1, "bond_lengths_ang": {"Cl": [2.39, 2.48, 2.71], "surface W": [2.51, 2.56, 2.63, 3.28]}, "height_over_the_clean_face's_outermost_heavy_atom_ang": 2.0, "binding_energy_eV": {"r²SCAN": 227.62, "RPBE": 227.57, "PBEsol": 227.58}, "shifts": [{"from": "free Mo(CO)6's Mo bonded to 6 C", "eV": {"r²SCAN": -2.31, "RPBE": -2.46, "PBEsol": -2.3}, "initial-state_part_in_r²SCAN_eV": 0.8, "final-state_part_in_r²SCAN_eV": -3.11}], "in_r²SCAN": {"bader_charge_without_and_with_the_hole_e": [0.55, 0.2], "species'_gain_of_bader_electrons_with_the_hole": 1.28, "correction_for_the_hole's_images_already_included_eV": 0.0}}, {"line": "Cl 2p3/2", "atom": "Cl2", "which_is": "Cl, bonded to 3 W of the surface", "atoms_like_it_with_itself": 2, "bond_lengths_ang": {"surface W": [2.49, 2.6, 2.6]}, "height_over_the_clean_face's_outermost_heavy_atom_ang": 1.9, "binding_energy_eV": {"r²SCAN": 199.47, "RPBE": 199.52, "PBEsol": 199.55}, "shifts": [{"from": "free HCl's Cl bonded to H", "eV": {"r²SCAN": -3.0, "RPBE": -3.19, "PBEsol": -2.92}, "initial-state_part_in_r²SCAN_eV": 1.38, "final-state_part_in_r²SCAN_eV": -4.38}], "in_r²SCAN": {"bader_charge_without_and_with_the_hole_e": [-0.64, -0.12], "species'_gain_of_bader_electrons_with_the_hole": 0.55, "range_of_the_like_atoms'_initial-state_shifts_from_this_one_eV": [0.0, 0.23], "correction_for_the_hole's_images_already_included_eV": 0.0}}, {"line": "Cl 2p3/2", "atom": "Cl3", "which_is": "Cl in Cl3Mo, bonded to Mo, and to 3 W of the surface", "atoms_like_it_with_itself": 1, "bond_lengths_ang": {"Mo": [2.48], "surface W": [2.62, 2.66, 2.81]}, "height_over_the_clean_face's_outermost_heavy_atom_ang": 2.1, "binding_energy_eV": {"r²SCAN": 199.88, "RPBE": 199.89, "PBEsol": 199.92}, "shifts": [{"from": "free HCl's Cl bonded to H", "eV": {"r²SCAN": -2.59, "RPBE": -2.82, "PBEsol": -2.56}, "initial-state_part_in_r²SCAN_eV": 1.91, "final-state_part_in_r²SCAN_eV": -4.5}], "in_r²SCAN": {"bader_charge_without_and_with_the_hole_e": [-0.65, -0.15], "species'_gain_of_bader_electrons_with_the_hole": 0.66, "correction_for_the_hole's_images_already_included_eV": 0.0}}, {"line": "Cl 2p3/2", "atom": "Cl4", "which_is": "Cl in Cl3Mo, bonded to Mo, and to 2 W of the surface", "atoms_like_it_with_itself": 1, "bond_lengths_ang": {"Mo": [2.71], "surface W": [2.61, 2.68]}, "height_over_the_clean_face's_outermost_heavy_atom_ang": 2.3, "binding_energy_eV": {"r²SCAN": 198.87, "RPBE": 198.89, "PBEsol": 198.93}, "shifts": [{"from": "free HCl's Cl bonded to H", "eV": {"r²SCAN": -3.6, "RPBE": -3.82, "PBEsol": -3.55}, "initial-state_part_in_r²SCAN_eV": 0.85, "final-state_part_in_r²SCAN_eV": -4.45}], "in_r²SCAN": {"bader_charge_without_and_with_the_hole_e": [-0.63, -0.09], "species'_gain_of_bader_electrons_with_the_hole": 0.66, "correction_for_the_hole's_images_already_included_eV": -0.01}}, {"line": "Cl 2p3/2", "atom": "Cl5", "which_is": "Cl in Cl3Mo, bonded to Mo, and to W of the surface", "atoms_like_it_with_itself": 1, "bond_lengths_ang": {"Mo": [2.39], "surface W": [2.57]}, "height_over_the_clean_face's_outermost_heavy_atom_ang": 2.6, "binding_energy_eV": {"r²SCAN": 198.87, "RPBE": 198.92, "PBEsol": 198.95}, "shifts": [{"from": "free HCl's Cl bonded to H", "eV": {"r²SCAN": -3.6, "RPBE": -3.79, "PBEsol": -3.52}, "initial-state_part_in_r²SCAN_eV": 0.64, "final-state_part_in_r²SCAN_eV": -4.24}], "in_r²SCAN": {"bader_charge_without_and_with_the_hole_e": [-0.61, -0.06], "species'_gain_of_bader_electrons_with_the_hole": 0.72, "correction_for_the_hole's_images_already_included_eV": -0.01}}, {"line": "W 4f7/2", "atom": "W6", "which_is": "surface W bonded to 10 W, and to Mo and Cl of the species", "atoms_like_it_with_itself": 4, "bond_lengths_ang": {"W": "2.65 to 3.22", "species Mo": [2.56], "species Cl": [2.66]}, "height_over_the_clean_face's_outermost_heavy_atom_ang": 0.1, "binding_energy_eV": {"r²SCAN": 31.33, "RPBE": 31.34, "PBEsol": 31.34}, "shifts": [{"from": "the substrate's own line", "eV": {"r²SCAN": -0.06, "RPBE": -0.05, "PBEsol": -0.05}, "initial-state_part_in_r²SCAN_eV": -0.02, "final-state_part_in_r²SCAN_eV": -0.04}], "in_r²SCAN": {"bader_charge_without_and_with_the_hole_e": [0.15, -0.44], "range_of_the_like_atoms'_initial-state_shifts_from_this_one_eV": [-0.06, 0.07], "correction_for_the_hole's_images_already_included_eV": 0.0}}, {"line": "W 4f7/2", "atom": "W7", "which_is": "surface W bonded to 10 W, and to Cl of the species", "atoms_like_it_with_itself": 8, "bond_lengths_ang": {"W": "2.66 to 3.23", "species Cl": [2.57]}, "height_over_the_clean_face's_outermost_heavy_atom_ang": 0.0, "binding_energy_eV": {"r²SCAN": 31.19, "RPBE": 31.2, "PBEsol": 31.21}, "shifts": [{"from": "the substrate's own line", "eV": {"r²SCAN": -0.21, "RPBE": -0.2, "PBEsol": -0.18}, "initial-state_part_in_r²SCAN_eV": -0.02, "final-state_part_in_r²SCAN_eV": -0.19}], "in_r²SCAN": {"bader_charge_without_and_with_the_hole_e": [0.1, -0.45], "range_of_the_like_atoms'_initial-state_shifts_from_this_one_eV": [-0.06, 0.17], "correction_for_the_hole's_images_already_included_eV": 0.0}}], "agreement_of_the_functionals": {"shifts_whose_sign_they_agree_on": 6, "shifts_whose_sign_they_disagree_on": 0, "other_shifts_within_0.1_eV_of_zero_in_one_or_more": 1, "their_mean_span": "0.18 eV, or 8% of the shifts' mean size"}, "clean_face's_top_atoms'_binding_energies_in_r²SCAN_eV": ["W bonded to 10 W, 0.0 Å deep: 31.16", "W bonded to 14 W, 2.2 Å deep: 31.40"], "structure": {"about": "In Å, with z along the outward normal. The atoms with lines are numbered, and the rest of the species and the slab's nearest atoms follow.", "cell_ang": [[10.951, 0.0, 0.0], [-3.65, 10.325, 0.0], [0.0, 0.0, 20.0]], "atoms": ["Mo1 0.00 0.00 0.00", "Cl2 3.61 3.16 -0.04", "Cl3 -2.47 -0.07 0.15", "Cl4 0.05 2.69 0.36", "Cl5 1.99 -1.14 0.68", "W6 -1.22 -1.20 -1.91", "W7 2.45 -3.76 -1.97", "Cl 0.97 -4.65 -0.08", "W 2.38 4.10 -2.00", "W -0.39 -3.71 -1.94", "W 0.61 1.46 -1.95", "W 1.51 -1.12 -1.85", "W 0.56 -6.37 -1.95", "W 3.37 1.44 -1.97", "W 5.16 4.02 -1.94", "W -0.29 3.98 -1.88", "W -2.19 1.44 -1.97", "W 1.51 -5.01 -4.11", "W 5.14 -3.71 -1.99", "W 3.31 -2.41 -4.14", "W -2.17 -2.44 -4.15", "W -0.32 0.14 -4.13", "W -4.00 -1.14 -1.96", "W 4.23 -4.99 -4.15", "W 0.57 -2.43 -4.11", "W -3.06 -3.71 -2.00", "W -3.06 0.15 -4.13", "W 4.26 -1.12 -1.99", "W -4.87 1.45 -2.01"]}, "run_times": ["the ground state of a slab in VASP, in PBEsol and then RPBE and then r²SCAN (70 atoms): 5,039 s on 16 vCPUs (AMD EPYC).", "a core hole of a slab in VASP, in PBEsol and then RPBE and then r²SCAN, 7 runs (70 atoms): 3,523 to 9,942 s each on 16 vCPUs (AMD EPYC, Intel Xeon)."]}